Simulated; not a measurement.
{"formula": "Nb3Al", "space_group": "Pm-3n", "property": "sound speeds, the Debye temperature, and rough estimates of the thermal conductivity", "method": {"name": "Christoffel's equation for sound, starting from the crystal as relaxed in PBE", "program": "dft", "in_general": "The elastic constants, from strained cells in the ground state's own method, give the speeds and the Debye temperature. Cahill's model gives the conductivity of a glass, and Slack's formula a rough one for the crystal, with no scattering calculated and the anharmonicity guessed from Poisson's ratio. In our test on 51 measured crystals, with r²SCAN's elastic constants, Slack's was typically off by a factor of 2.6, either way. The ground state's own program gives the stresses. Our own scripts fit the elastic constants to them, and apply the published formulas."}, "structure": {"cell": {"a": 5.197}, "sites": [["Nb", "6c", 0.25, 0, 0.5], ["Al", "2a", 0, 0, 0]], "relaxed_in": "PBE", "starting_structure": "a calculated one from the Materials Project"}, "values": {"longitudinal_sound_speed_of_a_polycrystal_in_km/s": null, "shear_sound_speed_of_a_polycrystal_in_km/s": null, "Debye_mean_of_the_sound_speeds_in_km/s": null, "highest_sound_speed_in_any_direction_in_km/s": null, "lowest_sound_speed_in_any_direction_in_km/s": null, "acoustic_impedance_of_a_polycrystal_in_MRayl": null, "Debye_temperature_from_the_elastic_constants_in_K": null, "least_lattice_thermal_conductivity_at_300_K_by_Cahill's_model_in_W/(m_K)": null, "lattice_thermal_conductivity_at_300_K_by_Slack's_formula_in_W/(m_K)": null}, "notes_on_the_results": {"notes": ["Sound, from the elastic constants by the DFT code's PBE: not settled. Two cells with opposite strains lie on average 2.38 meV per atom lower than they would if their stress were linear in the strain, so the stresses give no reliable elastic constants. That happens where a strain of that size tips the atoms towards another arrangement."]}, "run_times": {"this_calculation": ["PBE relaxation in a fixed cell for the elastic constants, 3 runs (8 atoms, 13×13×13 k-mesh): from 2 s (1 step) to 50 s (5 steps) on 16 vCPUs, summing to 97 s.", "PBE single point for the elastic constants (8 atoms, 13×13×13 k-mesh): 12 s on 4 vCPUs (AMD EPYC).", "Together these used 27 vCPU-minutes."]}}